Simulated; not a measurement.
{"formula": "CrUSe4", "space_group": "P2/m", "property": "magnetic ground state among collinear orders", "method": {"name": "r²SCAN+rVV10", "program": "dft", "known_error": "On compounds of Ce, Yb and the actinides in our tests, it told rightly whether a magnet has a net moment or is an antiferromagnet in 29 of 41, and gave moments to 30 of 43 that have no magnetic order. Its competing phases and elements may have used any of our builds. Put on one zero, their energies agreed within 0.13 meV per atom in nine of ten, but about one magnetic run in fifty ended in another state."}, "notes": ["The moments are spins alone, and a site's is that within a sphere whose radius is about 0.4 of its atom's shortest bond.", "A label such as Se1 counts that element's sites, in the structure's order.", "The values with spin–orbit coupling rest on a further run, with no atom moved and the spins started along c. All the others leave it out. A small change in an actinide's spin doesn't show that the coupling matters little.", "A partly filled 5f shell has several states in r²SCAN, and a calculation can end in one that is up to 0.1 eV per atom above the lowest, with another gap and another ranking of the magnetic orders.", "The moments on uranium are the spins alone, without the orbital moment, which opposes the spin and is usually as large or larger. The real moments on uranium, and their order, may be quite different, or they may vanish.", "r²SCAN puts the filled 5f levels of uranium too high and the empty ones too low, so the real gap may be much wider than r²SCAN's.", "With spin–orbit coupling a gap in r²SCAN+rVV10 is usually too narrow, so it needn't be nearer the real one than the gap without."], "caution": "Some of these results are doubtful; see the notes after them.", "values": {"magnetic_order": "antiferromagnetic", "kind_of_order_is_decided_in_this_method": false, "net_moment_μB_per_formula_unit": 0.0, "site_moments_μB": {"Cr": [2.88, -2.88], "U": [1.46, -1.46], "Se1": [0.11, -0.11], "Se2": [0.16, -0.16]}, "with_spin_orbit": {"sizes_of_spin_moments_μB": {"Cr": 2.89, "U": 1.32, "Se": 0.12}}, "without_it_on_the_same_k_points": {"sizes_of_spin_moments_μB": {"Cr": 2.88, "U": 1.46, "Se": 0.14}}, "list_of_orders": [{"order": "the ground state's order (spins opposed in none of the Cr–U pairs at 3.75 Å, none of the Cr–Cr pairs at 3.90 Å and all at 6.14 Å)", "energy_meV_per_magnetic_atom": -0.7}, {"order": "parallel spins", "energy_meV_per_magnetic_atom": 0}, {"order": "spins opposed in 1/4 of the Cr–U pairs at 3.75 Å, half of the Cr–Cr pairs at 3.90 Å and all at 6.14 Å", "energy_meV_per_magnetic_atom": 24}, {"order": "spins opposed in all of the Cr–U pairs at 3.75 Å, none of the Cr–Cr pairs at 3.90 Å and all at 6.14 Å (1.1 μB on U)", "energy_meV_per_magnetic_atom": 67}, {"order": "Cr opposed to U (spins opposed in all of the Cr–U pairs at 3.75 Å, none of the Cr–Cr pairs at 3.90 Å and none at 6.14 Å) (1.1 μB on U)", "energy_meV_per_magnetic_atom": 69}]}, "structure": {"cell": {"a": 6.4, "b": 3.898, "c": 6.141, "beta": 90.47}, "sites": [["Cr", "1a", 0, 0, 0], ["U", "1e", 0.5, 0.5, 0], ["Se", "2m", 0.3124, 0, 0.744], ["Se", "2n", 0.1446, 0.5, 0.236]], "relaxed_in": "r²SCAN+rVV10", "starting_structure": "a calculated one from the Alexandria database"}, "ground_state": {"method": "r²SCAN+rVV10", "program": "dft", "energy_above_hull_meV_per_atom": 50}, "notes_on_the_results": {"notes": ["By their coarse meshes of k-points, the list's energies can be several meV off.", "The magnetic order is undecided, since the lowest states are too close to rank with confidence. One of them has a net moment of 4.0 μB per formula unit, and the values are for another. Spins are parallel out to 3.90 Å, and opposed in all of the Cr–Cr pairs at 6.14 Å and in all of the U–U pairs at 6.14 Å. The spins form alternating (001) layers, 6.1 Å apart.", "This is the lowest state found from 17 collinear starts. The list's distances and energies, per Cr or U atom, are from rougher runs with fewer k-points, on the structure relaxed from parallel spins. With the full k-points, and relaxed only where that promised a gain, this state lies 0.7 meV per Cr or U atom below parallel spins. Relaxing this order promised next to no gain, so its structure is the one to which the parallel start relaxed. The gap depends on the order: in r²SCAN+rVV10 and on the same k-points, another state, with a net moment of 4.0 μB per formula unit, has a gap that is 0.08 eV narrower. The list leaves out further states, from +33 up."]}}